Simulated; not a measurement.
{"formula": "Sn2Te3", "space_group": "Pnma", "property": "surface energy and work function", "of": {"face": "(1 0 1)", "termination": "half a plane of Te, with Te at 1.48 Å, half a plane of Te at 1.78 Å and Sn at 1.96 Å beneath it as cut"}, "method": {"name": "r²SCAN+rVV10 on a slab", "program": "dft", "known_error": "In our r²SCAN tests, work functions were 0.2 eV too low on average and up to 0.7 (37 faces of 16 crystals), and five elements' mean surface energies within 21% of measurement; compounds' are untested."}, "notes": ["The surface stress is rough: in our test on one face of a metal, it went from 0.8 to 1.9 N/m with the mesh and the thickness.", "The cut isn't flat, but goes round some atoms.", "The slab is bare and stoichiometric. A learned potential (PET-OMat) chose its cut and starting positions, from which r²SCAN+rVV10 relaxed it. A reconstruction may have been missed, and no other thickness was tried.", "The values leave out spin–orbit coupling."], "caution": "Some of these results are doubtful; see the notes after them.", "structure": {"cell": {"a": 9.668, "b": 4.292, "c": 16.143}, "sites": [["Sn", "4c", 0.0138, 0.25, 0.2051], ["Sn", "4c", 0.3013, 0.25, 0.9322], ["Te", "4c", 0.0024, 0.25, 0.3926], ["Te", "4c", 0.1919, 0.25, 0.7658], ["Te", "4c", 0.3897, 0.25, 0.5045]], "relaxed_in": "r²SCAN+rVV10", "starting_structure": "a guess, made by putting other elements into another crystal's structure, and relaxing or resizing it with learned potentials", "slab": {"atoms": 40, "thickness_A": 16.6, "surface_cell": {"a": 4.29, "b": 18.82, "gamma": 90.0}}}, "values": {"surface_energy_J_per_m2": 0.28, "work_function_eV": 5.01, "tensile_surface_stress_averaged_over_directions_N_per_m": 0.5, "outer_atoms_move_out_from_slab_middle_A": {"Te": -0.53}}, "ground_state": {"method": "r²SCAN+rVV10", "program": "dft", "energy_above_hull_meV_per_atom": 42, "magnetic_order": "none"}, "notes_on_the_results": {"notes": ["Relaxing moves Te atoms by up to 1.1 Å, so the values are of a face that has rearranged, and may no longer end as it was cut.", "The atoms of so soft a crystal can stay where the learned potential left them, with forces under the limit, so the outer atoms' moves are unsure.", "The cut breaks 2.5 Sn–Te (3.03 Å) bonds per nm², besides 9.9 Sn–Te (3.43 to 3.70 Å) contacts, for the two new faces together.", "The remaining notes are on the crystal's structure and ground state.", "Another structure of this formula, one from Alexandria in space group R-3m, lies 42 meV per atom below the crystal."]}, "run_times": {"this_property": ["The learned potential PET-OMat, first guess at the structure, which DFT may not use (20 atoms): 13 s on 4 vCPUs (AMD EPYC).", "The learned potential PET-OMat, screening and relaxations of candidate slabs, 3 runs (at most 112 atoms): from 31 s (1 face) to 4.0 min (14 faces) on 16 vCPUs (Intel Xeon), summing to 5.5 min.", "r²SCAN+rVV10 relaxation in a fixed cell, 4 runs (cell with vacuum): from 77 s (20 atoms, 36 k-points, 10 steps) to 3.1 min (40 atoms, 18 k-points, 7 steps) on 16 vCPUs (AMD EPYC), summing to 8.2 min.", "r²SCAN+rVV10 single point, 7 runs: from 44 s (20 atoms, 78 k-points, cell with vacuum) to 1.8 min (40 atoms, 39 k-points, cell with vacuum) on 16 vCPUs (AMD EPYC), summing to 7.8 min.", "Together these used 5.7 vCPU-hours.", "These runs were for 4 cuts of its faces together."]}}